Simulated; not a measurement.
{"formula": "Ca4MgAu5", "space_group": "P4/mmm", "property": "orbital make-up of the electronic states", "method": {"name": "r²SCAN, with Löwdin's projections of the states", "program": "our DFT code", "known_error": "In our tests on 61 crystals, our DFT code and VASP agreed within 0.05 eV on a centre and 1 point on a share nine times in ten, but another choice of orbitals often changes a share by 10 to 60% of itself, and typically moves a centre by 0.1 eV, or by 0.3 for an early metal's d and 0.7 for a metal's p."}, "notes": ["Our DFT code projects the states on free atoms' orbitals, made orthogonal by Löwdin's method, and our own script averages over energy, so counts and shares are approximate.", "A shell's centre is the mean energy of the middle 80% of its filled states, over all its element's atoms, and its marks are the means around their 10% and 90% points. Its count includes its share of the bonds, so a formally empty shell has one too.", "Energies are from the Fermi level, and states are counted down to −12 eV. A shell may have gaps between its marks, so its centre is a mean and needn't be a level. Weight in a distant band can pull a mark far out, and the centre too.", "Densities of states are of both spins, and are converged to about 5%, except beside narrow peaks and in dips. Those at the Fermi level are averaged over about 0.1 eV, so beside a steep edge they take in its tail.", "The empty d shell of Ca is projected on for the shares, and not for the counts.", "The d shell of Ca is wide enough to take in part of the neighbours' states, so its weight at the Fermi level can be too high.", "These states are calculated without spin–orbit coupling, which would split Au 5d."], "caution": "Some of these results are doubtful; see the notes after them.", "structure": {"cell": {"a": 3.535, "c": 17.823}, "sites": [["Ca", "2g", 0, 0, 0.1887], ["Ca", "2g", 0, 0, 0.3964], ["Mg", "1a", 0, 0, 0], ["Au", "1d", 0.5, 0.5, 0.5], ["Au", "2h", 0.5, 0.5, 0.0824], ["Au", "2h", 0.5, 0.5, 0.2931]], "relaxed_in": "r²SCAN", "starting_structure": "a calculated one from the Alexandria database"}, "values": {"filled_shells": {"Au 5d": {"electrons_per_atom": 9.8, "centre_eV": -4.77, "lower_mark_eV": -5.5, "upper_mark_eV": -4.0}}, "states_at_the_fermi_level_per_eV_per_atom": 0.6, "mean_states_per_eV_per_atom_in_ranges_from_the_fermi_level": {"−1.5 to 0 eV": 0.29, "−0.3 to 0 eV": 0.53, "0 to 0.3 eV": 0.56, "0 to 1.5 eV": 0.48}, "shares_at_the_fermi_level_percent": {"Ca 3d": 42, "Au 5d": 4, "the rest": 54}, "states_at_the_fermi_level_per_eV_per_atom_of_its_element": {"Ca 3d": 0.63, "Au 5d": 0.048}}, "ground_state": {"method": "r²SCAN", "program": "our DFT code", "energy_above_hull_meV_per_atom": 40, "magnetic_order": "none"}, "notes_on_the_results": {"notes": ["Within 1.5 eV of the Fermi level the density of states, per eV and atom and averaged over about 0.1 eV, is highest (0.60) at the Fermi level. Within 1.5 eV of the Fermi level it is lowest (0.15) at the lower end of that range.", "The rest of the states lies in shells that aren't named, such as most elements' outer s, or in no orbital, as between the atoms. At the Fermi level it is so large that the named shells are a poor description. Most metals' empty p shells aren't projected on, so their neighbours' counts and shares take in part of that weight."]}, "run_times": {"this_property": ["Our DFT code, r²SCAN single point with density of states, 2 runs (10 atoms, 300 k-points, 1,444-point k-mesh for the density of states): 17 to 18 s each on 16 vCPUs (AMD EPYC).", "Of these, the runs added for the analysis of the shells (methods run: r²SCAN) used 4.8 vCPU-minutes.", "Of these, the runs added for the analysis of the Fermi level (methods run: r²SCAN) used 4.5 vCPU-minutes.", "A calculation may also rest on runs that weren't added for it."]}}